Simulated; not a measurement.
{"formula": "KNd(SO4)2", "space_group": "P-1", "property": "band gap", "method": {"name": "HSE06, without phonons or spin–orbit coupling", "program": "our DFT code"}, "notes": ["HSE06's band edges were sought on its k-mesh, at points where the ground state's bands lie at or near their edges, and where its own levels pointed to a narrower gap. So a place that symmetry doesn't fix is usually taken from those bands, and is only rough.", "Real 4f levels can lie within the gap, and absorb light below it.", "Coordinates of k are in the reciprocal axes of the conventional cell.", "The remaining notes are on the crystal's structure and ground state.", "Nd is calculated as trivalent, with its 4f electrons held in the core, so their moment and levels are left out. Its PAW file is pslibrary's, regenerated with an added f projector that was set by agreement with VASP."], "structure": {"cell": {"a": 5.427, "b": 6.955, "c": 8.447, "alpha": 86.06, "beta": 88.56, "gamma": 88.26}, "sites": [["K", "2i", 0.2487, 0.1512, 0.3131], ["Nd", "2i", 0.185, 0.3187, 0.7961], ["S", "2i", 0.2581, 0.6731, 0.4309], ["S", "2i", 0.2788, 0.8014, 0.954], ["O", "2i", 0.037, 0.8061, 0.4248], ["O", "2i", 0.123, 0.6395, 0.9136], ["O", "2i", 0.164, 0.8783, 0.0978], ["O", "2i", 0.2225, 0.5359, 0.3069], ["O", "2i", 0.2758, 0.5773, 0.5904], ["O", "2i", 0.288, 0.9507, 0.8222], ["O", "2i", 0.4673, 0.2737, 0.0136], ["O", "2i", 0.4828, 0.7848, 0.3927]], "relaxed_in": "r²SCAN", "starting_structure": "a calculated one from the Materials Project"}, "values": {"band_gap_eV": 7.52, "gap_type": "indirect", "valence_top_at": "Γ", "conduction_bottom_at": "near k = (0.16, 0.11, −0.35)", "least_direct_gap_eV": 7.55, "least_direct_gap_at": "zone-boundary point k = (0, 0, 0.5)"}, "ground_state": {"method": "r²SCAN", "program": "our DFT code", "energy_above_hull_meV_per_atom": 5, "band_gap_eV": 6.3, "magnetic_order_without_4f_moments": "none"}, "notes_on_the_results": {"notes": ["The remaining notes are on the crystal's structure and ground state.", "The crystal lies 5 meV per atom above another structure of this formula, a measured one (COD 1540153) in space group P2_1/c."], "on_the_method": {"known_error": "In our tests on 19 crystals other than halides to which it gave over 6 eV, HSE06 missed the measured gap, mostly an edge of absorption, by 0.65 eV on average, and was usually too narrow."}}, "run_times": {"this_property": ["Our DFT code, HSE06 single point with band energies (24 atoms, 18 k-points, bands at 7 k-points): 3.1 min on 16 vCPUs (AMD EPYC)."]}}